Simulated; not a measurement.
{"material": "amorphous SiO₂/largely crystalline HfO₂ with an oxide layer of La", "family": "dipole layers between amorphous silica and largely crystalline hafnia", "design": {"dopant": "La", "codopant": null, "share": 50}, "added_cations_1e14_per_cm2": {"La": 7.26}, "method": "Learned potentials made this structure. NEP89 quenched the two films, and PET-MAD relaxed them, and then, with every mass set to 25 u, melted the middle of the stack at 5000 K, held it at 3200 K for 4.5 ps, cooled it to 1400 K in 9 ps and then to 100 K, and relaxed it. r²SCAN at 500 eV (PAW, Γ point, dipole correction) then relaxed it for up to 12 steps, towards 0.12 eV/Å. Atoms tagged 0 stayed where the potentials put them, and those tagged 2 moved as one body. The undoped stacks' and crystalline oxides' values were calculated beforehand in the DFT code, with the same PAW files. A threshold shift is the vacuum step of a blank, which is the same stack with a layer of HfO₂, less this stack's.", "check_against_measurements": "This method missed its check: for six elements, differences between mean shifts were 0.32 V off, where 0.25 was allowed and predicting no change gives 0.44. That supports a large change's direction, and not its size. The other quantities are unchecked.", "limits": "There is no silicon channel, gate metal or fixed charge, and the layer was put at the interface by hand. The potentials have no explicit long-range electrostatics. PET-MAD's energies favour large dipoles more than r²SCAN's do, so it probably exaggerates differences between layers. The slab's free faces can set its gap. The melt's height is fixed by an assumed volume for each oxide, which the added thickness mostly repeats.", "note": "This is one small glass. Its step scatters from glass to glass by 0.6 to 1.2 V, depending on the layer, so only the mean of many is a prediction. A state's shares are as the DFT code divides it among the atoms, and another division would give other shares.", "zero_of_the_shifts": "The blank only adds HfO₂ to HfO₂, which should shift nothing, yet its vacuum step lies 0.26 ± 0.05 V from that of the stack with no layer, for an unknown cause. So the zero of these shifts is unsure by about that much, and those from the blank were mostly more negative than the measured ones.", "threshold_shift_of_all_cells_V": {"mean": -0.573, "standard_error": 0.06, "cells": 127, "mean_from_the_stack_with_no_layer": -0.309}, "r2SCAN": {"vacuum_step_hafnia_less_silica_eV": -0.35, "slab_gap_eV": 3.335, "highest_filled_state_shares": {"O": 0.96, "Si": 0.0, "Hf": 0.02, "La": 0.01}, "lowest_empty_state_shares": {"O": 0.55, "Si": 0.43, "Hf": 0.0, "La": 0.02}, "threshold_shift_V": -1.032, "largest_force_left_eV_per_angstrom": 0.152, "dopants": {"La": {"effective_coordination_number": 5.0, "oxygen_bond_angstrom": 2.414, "share_of_its_oxygens_on_Si": 0.37, "share_of_its_oxygens_on_Hf": 0.6}}, "Si_O_Si_bridges": 42, "oxygens_on_one_Si": 11, "O_O_bonds": 0}, "structure_from_the_learned_potentials": {"cell_angstrom": [10.5, 10.5, 30.0], "elements": "O O O O O O O O Si O Si O O O Si O Si O O Si O Si O O Si Si Si O O O Si O O O Si O Si O O O Si O O O O O O O O Si Si Si Si O Si O O O O Si O O Si O Si O Si O O O Si Si Hf O O Hf Hf O O O O Hf O O O O O Hf O Hf O O O O Hf O O Hf O Hf O Hf O O O O O O Hf O O O O Hf Hf Hf O Hf O O Hf O O O Hf O Hf O O O Hf Hf O O Hf O Hf O O O Hf O Hf O O La O O La O O La O La O La O La La O O O O La", "tags": "00101010110110110010100000011110010101010110100010100010111100111010101121212222121221211112112121121212221122221211212211212212212211211112121111111111111111111111", "positions_angstrom": [[5.346, 7.885, 5.754], [6.791, 5.822, 6.155], [7.423, 0.528, 13.146], [0.037, 2.566, 6.97], [4.768, 4.382, 12.19], [3.437, 4.273, 8.389], [2.29, 8.176, 14.851], [1.665, 0.792, 6.002], [3.359, 8.06, 11.781], [9.399, 1.806, 14.55], [1.586, 2.216, 6.764], [6.657, 7.822, 9.838], [0.571, 9.654, 10.231], [2.336, 8.826, 7.5], [7.917, 0.583, 9.776], [8.43, 4.981, 10.646], [7.77, 0.373, 6.603], [4.191, 5.452, 6.13], [6.787, 1.335, 10.638], [1.474, 7.513, 7.977], [5.128, 1.81, 12.608], [8.383, 5.905, 6.424], [7.542, 0.557, 8.198], [5.347, 9.317, 7.95], [9.937, 8.491, 6.214], [5.214, 8.133, 9.065], [2.143, 9.734, 6.139], [3.221, 4.918, 14.387], [3.995, 6.777, 12.508], [4.057, 8.258, 10.261], [10.449, 0.454, 10.981], [5.153, 6.782, 8.15], [8.458, 3.424, 8.289], [1.708, 3.632, 10.092], [2.932, 2.97, 9.204], [3.555, 9.342, 12.734], [5.375, 6.476, 6.553], [7.522, 0.493, 16.684], [8.534, 5.994, 8.049], [1.652, 7.871, 11.836], [9.028, 3.075, 6.791], [9.064, 9.634, 14.641], [8.166, 9.652, 10.465], [8.937, 9.77, 6.304], [9.587, 7.548, 10.671], [9.098, 7.178, 5.677], [3.725, 9.862, 5.698], [1.899, 6.135, 7.197], [9.389, 1.247, 10.023], [8.52, 4.809, 9.16], [4.373, 5.473, 13.406], [2.922, 4.879, 6.958], [5.168, 9.394, 6.322], [10.449, 7.977, 7.668], [8.946, 0.477, 13.738], [0.84, 8.941, 5.435], [7.441, 3.056, 12.567], [1.156, 1.452, 11.213], [9.916, 0.047, 12.464], [1.32, 3.024, 11.555], [6.382, 10.398, 5.889], [2.355, 1.893, 8.15], [0.611, 8.077, 10.566], [4.061, 2.518, 10.271], [6.738, 1.691, 12.247], [8.192, 1.866, 6.095], [4.184, 2.899, 11.868], [2.261, 3.598, 6.166], [1.486, 7.196, 9.524], [8.988, 4.465, 5.94], [3.22, 9.471, 14.36], [7.949, 8.098, 10.849], [3.984, 2.445, 24.14], [9.309, 7.856, 20.665], [2.695, 4.198, 24.51], [5.584, 4.67, 19.255], [1.318, 4.197, 23.04], [0.196, 9.447, 22.743], [7.976, 5.94, 22.549], [7.97, 9.442, 22.549], [4.297, 3.081, 19.722], [3.98, 9.445, 24.14], [7.384, 3.509, 15.999], [5.449, 5.946, 22.742], [5.134, 7.695, 24.561], [1.314, 5.648, 18.618], [2.722, 9.445, 22.557], [8.752, 2.154, 16.544], [1.618, 4.056, 20.888], [2.598, 2.142, 20.453], [10.393, 7.976, 16.352], [7.94, 7.694, 24.501], [2.375, 0.279, 14.743], [7.228, 8.312, 16.623], [1.317, 7.698, 23.042], [6.72, 0.889, 20.864], [2.689, 0.695, 24.512], [8.251, 2.443, 20.351], [1.589, 7.741, 20.857], [3.986, 5.945, 24.138], [9.204, 0.491, 20.624], [6.569, 4.196, 23.035], [1.337, 0.597, 20.941], [10.381, 7.698, 24.565], [5.136, 4.196, 24.562], [2.692, 7.698, 24.513], [5.243, 4.811, 17.311], [2.692, 2.756, 16.074], [9.229, 9.445, 24.133], [2.726, 5.949, 22.556], [0.198, 2.447, 22.744], [5.445, 9.447, 22.745], [4.103, 6.11, 19.811], [9.231, 2.446, 24.133], [5.709, 9.632, 16.83], [7.772, 9.498, 20.331], [5.132, 0.696, 24.564], [5.446, 1.336, 19.164], [7.939, 0.698, 24.498], [10.379, 0.696, 24.562], [0.254, 9.461, 20.155], [9.41, 4.416, 20.161], [7.942, 4.198, 24.51], [9.268, 2.375, 18.606], [6.562, 0.697, 23.032], [7.973, 2.454, 22.55], [9.054, 9.486, 16.777], [0.201, 5.948, 22.749], [10.383, 4.194, 24.564], [3.827, 0.539, 20.054], [1.316, 0.697, 23.04], [9.23, 5.944, 24.136], [6.846, 4.361, 20.95], [6.17, 9.825, 18.991], [6.565, 7.697, 23.032], [6.628, 7.779, 20.903], [2.245, 5.892, 20.388], [4.836, 1.071, 17.274], [4.644, 9.484, 15.167], [2.724, 2.443, 22.558], [8.272, 6.1, 20.503], [5.446, 2.447, 22.744], [0.238, 3.823, 18.608], [9.089, 9.337, 18.774], [6.78, 2.823, 18.95], [7.784, 5.197, 12.918], [5.745, 5.542, 14.302], [0.275, 3.793, 12.451], [4.261, 8.718, 20.128], [10.288, 3.761, 16.674], [7.251, 5.906, 18.803], [2.122, 0.721, 16.996], [1.607, 2.41, 18.753], [4.908, 3.22, 15.742], [4.124, 8.639, 17.784], [1.163, 3.57, 14.681], [10.27, 0.599, 16.77], [10.356, 7.832, 14.032], [2.054, 7.527, 17.106], [1.443, 9.279, 18.597], [7.694, 7.543, 12.303], [2.689, 2.912, 12.5], [9.102, 6.042, 14.604], [7.334, 5.912, 16.364]]}, "structure_after_r2SCAN": {"cell_angstrom": [10.5, 10.5, 30.0], "elements": "O O O O O O O O Si O Si O O O Si O Si O O Si O Si O O Si Si Si O O O Si O O O Si O Si O O O Si O O O O O O O O Si Si Si Si O Si O O O O Si O O Si O Si O Si O O O Si Si Hf O O Hf Hf O O O O Hf O O O O O Hf O Hf O O O O Hf O O Hf O Hf O Hf O O O O O O Hf O O O O Hf Hf Hf O Hf O O Hf O O O Hf O Hf O O O Hf Hf O O Hf O Hf O O O Hf O Hf O O La O O La O O La O La O La O La La O O O O La", "tags": "00101010110110110010100000011110010101010110100010100010111100111010101121212222121221211112112121121212221122221211212211212212212211211112121111111111111111111111", "positions_angstrom": [[5.346, 7.885, 5.754], [6.791, 5.822, 6.155], [7.384, 0.66, 13.063], [0.037, 2.566, 6.97], [4.765, 4.477, 11.992], [3.437, 4.273, 8.389], [2.584, 7.976, 14.781], [1.665, 0.792, 6.002], [3.397, 8.152, 11.718], [9.292, 1.992, 14.422], [1.586, 2.216, 6.764], [6.635, 7.812, 9.862], [0.546, 9.683, 10.194], [2.336, 8.826, 7.5], [7.881, 0.589, 9.79], [8.46, 5.034, 10.637], [7.77, 0.373, 6.603], [4.191, 5.452, 6.13], [6.751, 1.405, 10.592], [1.474, 7.513, 7.977], [5.095, 1.936, 12.613], [8.383, 5.905, 6.424], [7.542, 0.557, 8.198], [5.347, 9.317, 7.95], [9.937, 8.491, 6.214], [5.214, 8.133, 9.065], [2.143, 9.734, 6.139], [3.478, 5.03, 14.257], [4.102, 6.88, 12.365], [4.022, 8.356, 10.184], [10.445, 0.485, 10.958], [5.153, 6.782, 8.15], [8.458, 3.424, 8.289], [1.678, 3.634, 10.049], [2.932, 2.97, 9.204], [3.589, 9.409, 12.703], [5.375, 6.476, 6.553], [7.486, 0.798, 16.567], [8.534, 5.994, 8.049], [1.694, 7.965, 11.787], [9.028, 3.075, 6.791], [9.001, 9.807, 14.606], [8.092, 9.664, 10.508], [8.937, 9.77, 6.304], [9.582, 7.597, 10.656], [9.098, 7.178, 5.677], [3.725, 9.862, 5.698], [1.899, 6.135, 7.197], [9.36, 1.252, 10.018], [8.52, 4.809, 9.16], [4.578, 5.588, 13.216], [2.922, 4.879, 6.958], [5.168, 9.394, 6.322], [10.449, 7.977, 7.668], [8.893, 0.62, 13.676], [0.84, 8.941, 5.435], [7.369, 3.217, 12.462], [1.184, 1.454, 11.178], [9.904, 0.114, 12.444], [1.287, 3.032, 11.514], [6.382, 10.398, 5.889], [2.355, 1.893, 8.15], [0.603, 8.108, 10.542], [4.044, 2.503, 10.262], [6.695, 1.83, 12.186], [8.192, 1.866, 6.095], [4.156, 2.997, 11.825], [2.261, 3.598, 6.166], [1.466, 7.195, 9.519], [8.988, 4.465, 5.94], [3.31, 9.404, 14.344], [7.928, 8.089, 10.888], [3.837, 2.774, 24.045], [9.137, 8.152, 20.57], [2.548, 4.527, 24.415], [5.42, 4.962, 19.168], [1.171, 4.526, 22.946], [0.049, 9.776, 22.649], [7.829, 6.269, 22.455], [7.823, 9.771, 22.454], [4.184, 3.382, 19.653], [3.834, 9.774, 24.046], [7.494, 3.925, 15.84], [5.302, 6.275, 22.648], [4.988, 8.024, 24.467], [1.192, 5.966, 18.527], [2.575, 9.774, 22.463], [8.763, 2.442, 16.408], [1.47, 4.366, 20.788], [2.48, 2.449, 20.356], [10.491, 8.355, 16.309], [7.793, 8.023, 24.407], [2.18, -0.043, 14.796], [7.225, 8.583, 16.6], [1.17, 8.027, 22.947], [6.569, 1.22, 20.779], [2.542, 1.024, 24.417], [8.13, 2.758, 20.252], [1.42, 8.046, 20.774], [3.839, 6.274, 24.043], [9.054, 0.859, 20.542], [6.422, 4.526, 22.94], [1.196, 0.935, 20.844], [10.234, 8.027, 24.471], [4.99, 4.525, 24.468], [2.545, 8.027, 24.419], [5.11, 5.044, 17.181], [2.698, 2.907, 15.768], [9.082, 9.774, 24.038], [2.579, 6.278, 22.462], [0.052, 2.776, 22.649], [5.298, 9.776, 22.65], [3.928, 6.415, 19.677], [9.084, 2.775, 24.039], [5.73, 9.94, 16.769], [7.704, 9.82, 20.245], [4.985, 1.026, 24.47], [5.338, 1.651, 19.091], [7.792, 1.027, 24.403], [10.232, 1.025, 24.467], [0.206, 9.762, 20.062], [9.245, 4.752, 20.056], [7.795, 4.528, 24.416], [9.158, 2.712, 18.503], [6.415, 1.026, 22.938], [7.826, 2.783, 22.455], [9.035, 9.748, 16.701], [0.054, 6.277, 22.654], [10.236, 4.524, 24.469], [3.692, 0.848, 19.925], [1.169, 1.026, 22.945], [9.084, 6.273, 24.041], [6.655, 4.722, 20.852], [6.127, 10.163, 18.897], [6.418, 8.026, 22.937], [6.473, 8.113, 20.807], [2.089, 6.201, 20.309], [4.788, 1.358, 17.168], [4.733, 9.669, 15.074], [2.577, 2.772, 22.464], [8.093, 6.411, 20.406], [5.299, 2.776, 22.65], [0.138, 4.127, 18.517], [9.076, 9.678, 18.713], [6.656, 3.146, 18.854], [8.294, 5.159, 12.994], [5.963, 5.679, 14.069], [0.178, 3.775, 12.355], [4.197, 9.028, 20.021], [10.351, 3.971, 16.571], [7.051, 6.217, 18.696], [2.027, 1.036, 16.866], [1.539, 2.744, 18.64], [4.891, 3.343, 15.573], [4.148, 8.9, 17.698], [1.23, 4.211, 14.512], [10.208, 0.89, 16.699], [10.694, 8.24, 13.99], [2.093, 7.796, 17.105], [1.466, 9.598, 18.576], [7.726, 7.472, 12.326], [2.654, 3.039, 12.452], [10.158, 6.073, 14.179], [6.959, 6.194, 16.332]]}, "run_times": ["melt and quench of 2 cells with the learned potential PET-MAD, 64 runs (164 atoms): 2,375 to 5,383 s each on 4 vCPUs (AMD EPYC, Intel Xeon).", "r²SCAN relaxation, 128 runs (164 atoms): 133 to 978 s each on 16 vCPUs (AMD EPYC, Intel Xeon).", "HSE06 single point, 4 runs (164 atoms): 462 to 799 s each on 16 vCPUs (AMD EPYC, Intel Xeon)."]}